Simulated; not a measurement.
{"formula": "Rb2TeI4", "space_group": "I4/mmm", "property": "relaxed structure and formation energy", "method": {"name": "r²SCAN+rVV10", "program": "our DFT code"}, "notes": ["A learned potential took the relaxation's first steps, and DFT finished it. No distortion of lower symmetry was looked for, except any that an order of spins or orbitals brings, so the crystal may be unstable against one.", "The values with spin–orbit coupling rest on a further run, with no atom moved. All the others leave it out. In our tests on six compounds, our DFT code and VASP differed by 0.01 eV per atom on average in the coupling's effect on the formation energy.", "The hull is built from a list of measured and predicted phases of these elements, in the same method. Most of those were relaxed by a learned potential and then loosely by DFT, which in a few left the potential's cell as it was.", "The formation energy is relative to bcc Rb, trigonal Te and solid I₂.", "Our list of phases has no other structure of this formula, so none was compared.", "The gap of a halide in r²SCAN+rVV10 is typically 25 to 35% too narrow, by our tests."], "values": {"formation_energy_eV_per_atom": -1.028, "energy_above_hull_meV_per_atom": 31, "cohesive_energy_eV_per_atom": 2.45, "band_gap_eV": 1.64, "gap_is_direct": false, "least_direct_gap_eV": 1.74, "density_g_per_cm3": 4.18, "volume_Å3_per_atom": 45.8, "magnetic_order": "none", "formation_energy_with_spin_orbit_eV_per_atom": -1.016, "band_gap_with_spin_orbit_eV": 1.62, "least_direct_gap_with_spin_orbit_eV": 1.71, "dimensions_of_bonding": 3, "is_polar": false, "nearest_neighbours_Å": {"Te–I": 2.98, "Rb–I": 3.74}, "neighbours": {"Rb": "8 I at 3.74 Å [RbI₈ cube]", "Te": "4 I at 2.98 Å [TeI₄ square]", "I": "1 Te at 2.98 Å and 4 Rb at 3.74 Å"}, "lowest_mixture_of_other_formulas": [{"formula": "Rb2TeI6", "space_group": "P2_1/c", "share_of_atoms": 0.643, "formation_energy_eV_per_atom": -0.887, "structure_is_by_analogy": true}, {"formula": "RbI", "space_group": "Fm-3m", "share_of_atoms": 0.286, "formation_energy_eV_per_atom": -1.71, "structure_is_from": "the Materials Project"}, {"formula": "Te", "share_of_atoms": 0.071}], "energy_above_that_mixture_meV_per_atom": 31}, "structure": {"cell": {"a": 8.342, "c": 9.216}, "sites": [["Rb", "4d", 0, 0.5, 0.25], ["Te", "2a", 0, 0, 0], ["I", "8h", 0.2529, 0.2529, 0]], "relaxed_in": "r²SCAN+rVV10", "before_relaxation": {"source": "a calculated one from the Alexandria database", "space_group": "I4/mmm", "cell": {"a": 8.545, "c": 9.776}, "sites": [["Rb", "4d", 0, 0.5, 0.25], ["Te", "2a", 0, 0, 0], ["I", "8h", 0.248, 0.248, 0]]}}, "notes_on_the_results": {"notes": ["The relaxed crystal is itself among the listed phases, one from Alexandria.", "No moments survive from a start with parallel spins.", "The band gap is indirect, from the zone-boundary point k = (0.5, 0.5, 0.5) to a point near k = (0.51, 0, 0). The least direct gap lies at a point near k = (0.53, 0, 0). Here k is in the reciprocal axes of the conventional cell."], "on_the_method": {"known_error": "On compounds with a large volume per atom in our tests, it missed measured formation enthalpies by 0.06 eV per atom and volumes by 1.7% on average. Its competing phases and elements may have used any of our builds. Put on one zero, their energies agreed within 0.13 meV per atom in nine of ten, but about one magnetic run in fifty ended in another state."}}, "run_times": {"relaxation_and_ground_state": ["The learned potential PET-MAD, first guess at the structure, which DFT may not use (7 atoms): 17 s on 4 vCPUs (Intel Xeon).", "Our DFT code, r²SCAN+rVV10 single point, 2 runs (7 atoms, 3×3×3 k-mesh): 7 s and 15 s (spin-polarised) on 4 vCPUs (Intel Xeon).", "Our DFT code, r²SCAN+rVV10 relaxation, 2 runs (7 atoms): 9 s (3×3×3 k-mesh, 6 steps) and 33 s (5×5×5 k-mesh, 5 steps) on 4 vCPUs.", "Our DFT code, r²SCAN+rVV10 single point with band energies, 2 runs (7 atoms, 3×3×3 k-mesh): 9 s (bands at 39 k-points) and 10 s (bands at 20 k-points) on 4 vCPUs.", "Our DFT code, r²SCAN+rVV10+SOC single point with band energies (7 atoms, 3×3×3 k-mesh, bands at 13 k-points): 23 s on 4 vCPUs (Intel Xeon 6975P-C).", "Together these used 8.2 vCPU-minutes."]}}